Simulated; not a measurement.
{"formula": "Tl2PtS2", "space_group": "Pbam", "property": "effective masses", "method": {"name": "r²SCAN without spin–orbit coupling or phonons, as the bare bands' conductivity masses, averaged over each edge's carriers at 300 K", "program": "The DFT code and BoltzTraP2 26.3.1"}, "notes": ["A carrier's mass is the harmonic mean over directions.", "The distance to the next band is the least at one k-point, among the states within 0.1 eV of the edge.", "Spin–orbit coupling on its heavy atoms can change the masses markedly.", "Coordinates of k are in the reciprocal axes of the conventional cell.", "The remaining notes are on the crystal's structure and ground state.", "With spin–orbit coupling a gap in r²SCAN is usually too narrow, so it needn't be nearer the real one than the gap without."], "caution": "Some of these results are doubtful; see the notes after them.", "structure": {"cell": {"a": 6.107, "b": 11.181, "c": 3.562}, "sites": [["Tl", "4g", 0.0982, 0.344, 0], ["Pt", "2a", 0, 0, 0], ["S", "4h", 0.1652, 0.1062, 0.5]], "relaxed_in": "r²SCAN", "starting_structure": "a calculated one from the Alexandria database"}, "values": {"electron_mass_mₑ": 0.43, "electron_masses_by_direction_mₑ": {"along c": 0.25, "along b": 0.6, "along a": 0.74}, "electron_density_of_states_mass_mₑ": 0.68, "effective_density_of_conduction_states_at_300_K_per_cm3": 1.4e+19, "conduction_bottom_at": "near k = (0.13, 0, 0.5)", "distance_to_the_next_conduction_band_eV": 0.31, "hole_mass_mₑ": 0.53, "hole_masses_by_direction_mₑ": {"along b": 0.28, "along c": 0.76, "along a": 1.3}, "hole_density_of_states_mass_mₑ": 0.64, "effective_density_of_valence_states_at_300_K_per_cm3": 1.3e+19, "valence_top_at": "Γ", "distance_to_the_next_valence_band_eV": 0.89}, "ground_state": {"method": "r²SCAN", "program": "dft", "energy_above_hull_meV_per_atom": 29, "magnetic_order": "none"}, "notes_on_the_results": {"notes": ["The gap of these bands, 0.12 eV, is well under HSE06's with spin–orbit coupling, 0.33, so a light band's mass is probably too light.", "The remaining notes are on the crystal's structure and ground state.", "Without spin–orbit coupling, a narrow gap in r²SCAN of a compound of Sb, Te, Hg or Tl can be too wide as well as too narrow."], "on_the_method": {"known_error": "These bands' gap is far from HSE06's, which our tests don't cover, and a light band's mass can then be off by a factor of two or more."}}, "run_times": {"this_property": ["r²SCAN single point with band energies, 2 runs (10 atoms, 135 k-points): 15 s (bands at 50 k-points) and 20 s (bands at 1 k-point) on 4 vCPUs (Intel Xeon).", "r²SCAN single point with band energies, 5 runs (10 atoms, 135 k-points): from 7 s to 14 s (both of those: bands at 320 k-points) on 16 vCPUs, summing to 52 s.", "BoltzTraP2, band interpolation and Boltzmann transport (10 atoms, 4 bands, 794 irreducible k-points): 25 s on 4 vCPUs (AMD EPYC).", "Together these used 18 vCPU-minutes."]}}